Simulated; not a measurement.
{"formula": "C8HCsN4O2", "space_group": "P-1", "property": "refractive index and optical absorption", "method": {"name": "r²SCAN+rVV10 by independent particles, moved to HSE06's gap, without excitons, local fields, phonons or spin–orbit coupling", "program": "dft", "known_error": "In our tests on 54 crystals with direct gaps over 1.2 eV, it missed the refractive index measured below the gap by 3% on average, while Abbe numbers were about a quarter too high, and absorption near the edge was often only half the measured."}, "notes": ["Local fields, which are strong in a molecule or a molecular ion, would lower the index most along its bonds, and can halve the birefringence, though they hardly changed a carbonate's.", "The onsets share the error of HSE06's gap. In our tests on 150 semiconductors to which it gave 1 to 4 eV, HSE06 missed the measured gap by 0.3 eV on average, and was up to about 1 eV too narrow in ionic ones.", "Coordinates of k are in the reciprocal axes of the conventional cell.", "The remaining notes are on the crystal's structure and ground state.", "The gap in r²SCAN+rVV10 is typically 20 to 30% too narrow, by our tests."], "caution": "Some of these results are doubtful; see the notes after them.", "structure": {"cell": {"a": 5.764, "b": 9.14, "c": 9.447, "alpha": 111.22, "beta": 89.5, "gamma": 101.67}, "sites": [["Cs", "2i", 0.1181, 0.2827, 0.0066], ["C", "2i", 0.2065, 0.3638, 0.456], ["C", "2i", 0.2571, 0.9293, 0.5864], ["C", "2i", 0.2931, 0.7377, 0.3568], ["C", "2i", 0.3514, 0.4683, 0.719], ["C", "2i", 0.3652, 0.3637, 0.5685], ["C", "2i", 0.4191, 0.0887, 0.2519], ["C", "2i", 0.446, 0.8552, 0.6095], ["C", "2i", 0.4753, 0.7378, 0.4712], ["O", "2i", 0.1843, 0.0422, 0.678], ["O", "2i", 0.2601, 0.6543, 0.2225], ["N", "2i", 0.0792, 0.3617, 0.3605], ["N", "2i", 0.171, 0.8529, 0.435], ["N", "2i", 0.3044, 0.0368, 0.1374], ["N", "2i", 0.3302, 0.5544, 0.8413], ["H", "2i", 0.0409, 0.8867, 0.3871]], "relaxed_in": "r²SCAN+rVV10", "starting_structure": "a measured one from the Crystallography Open Database"}, "values": {"refractive_index_at_long_wavelengths": 1.9, "electronic_permittivity": 3.61, "refractive_index_at_589_nm": 2.15, "refractive_index_at_589_nm_by_polarisation": {"at 44° from b": 1.53, "at 38° from c": 2.03, "at 49° from b": 2.73}, "birefringence_at_long_wavelengths": 0.697, "birefringence_at_589_nm": 1.194, "abbe_number": null, "onset_of_direct_absorption_at_1_per_μm_eV": 2.46, "onset_above_band_gap_eV": 0.04, "onset_of_direct_absorption_at_10_per_μm_eV": 2.46, "direct_absorption_at_589_nm_per_μm": 0, "efficiency_of_an_ideal_solar_cell_0.5_μm_thick_by_direct_absorption_percent": 11.1}, "ground_state": {"method": "r²SCAN+rVV10", "program": "dft", "energy_above_hull_meV_per_atom": 283, "magnetic_order": "none"}, "notes_on_the_results": {"notes": ["Every transition is moved up by 0.66 eV, which makes the least direct gap 2.46 eV, as in HSE06. The band gap in HSE06 is 2.42 eV, and without phonons nothing is absorbed between the two.", "The transition across r²SCAN+rVV10's least direct gap, at a point near k = (0, 0.2, −0.53), is weak: its Kane energy 2|p|²/m is 0.34 eV, as a mean over polarisations. The first transition at that point whose mean Kane energy is 1 eV or more lies 2.62 eV higher. But absorption is strong just above that gap, so the transition across the least direct gap doesn't describe the edge.", "Some polarisation reaches 1 per μm at 2.46 eV, but from 3.32 to 4.47 eV none does, and only at 4.53 eV do they all. The first polarisation lies at 40° from a and the last at 20° from c, 85° apart. In between, the strongest absorption falls back to 0.00 per μm, at 3.36 eV.", "Up to 9 eV, the mean ε₂, smoothed, has 7 peaks, of which the lowest in energy and the most prominent are 4.1 at 2.7 eV, 3.7 at 5.1 eV, 3.8 at 6.0 eV and 2.4 at 7.8 eV.", "The mean index rises by 0.3623 from 656 to 486 nm, for an Abbe number of 3.2, which doesn't count, since the crystal absorbs at or near those wavelengths.", "Sunlight (AM1.5G) offers 7.2 mA/cm² above the band gap of 2.42 eV, of which a film 500 nm thick on a mirror, with no reflection at its front, absorbs 5.7. With only the radiative loss of a perfect absorber with that gap, a film's efficiency would be 11.1%.", "A weaker band lies below the main absorption, and the onset at 1 per μm may be either's."]}, "run_times": {"this_property": ["HSE06 single point with band energies (32 atoms, 24 k-points, bands at 6 k-points): 41 s on 32 vCPUs (AMD EPYC).", "r²SCAN+rVV10 single point with independent-particle optics, 2 runs (32 atoms, 45 k-points): 22 s (1 k-point for the optics, 46 empty bands) and 4.5 min (97 empty bands) on 16 vCPUs (AMD EPYC).", "Together these used 99 vCPU-minutes."]}}